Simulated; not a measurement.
{"formula": "TaON", "space_group": "P2_1/c", "property": "Bader charges", "method": {"name": "r²SCAN, with Bader's analysis of the density", "program": "our DFT code", "known_error": "In our tests on over 100 crystals, our DFT code's and VASP's mean charges of an element differed by 0.01 e in the median, and by about 0.3 e at most, in perchlorates, where our DFT code's match a calculation with all the electrons."}, "notes": ["A Bader charge is not an oxidation state: in a salt it's usually smaller, and in an alloy it also counts how the atoms share the space.", "Our own script averages the atoms' charges, and gives any maximum of the density on a bond between two like atoms of a non-metal or metalloid to those atoms.", "The values leave out spin–orbit coupling.", "The remaining notes are on the crystal's structure and ground state.", "The gap in r²SCAN is typically 20 to 30% too narrow, by our tests."], "caution": "The crystal's structure or ground state is in some doubt; see the notes after the results.", "structure": {"cell": {"a": 4.971, "b": 5.035, "c": 5.186, "beta": 99.63}, "sites": [["Ta", "4e", 0.2069, 0.0453, 0.2839], ["O", "4e", 0.4378, 0.1742, 0.653], ["N", "4e", 0.0558, 0.744, 0.5211]], "relaxed_in": "r²SCAN", "starting_structure": "a measured one from the Crystallography Open Database"}, "values": {"mean_charges_e": {"Ta": 2.84, "O": -1.26, "N": -1.58}, "mean_basin_volumes_Å3": {"Ta": 9.2, "O": 11.5, "N": 11.3}}, "ground_state": {"method": "r²SCAN", "program": "our DFT code", "energy_above_hull_meV_per_atom": 0, "magnetic_order": "none"}, "notes_on_the_results": {"notes": ["The remaining notes are on the crystal's structure and ground state.", "Only estimates put some other structures of this formula higher, so one may still be lower. They rest partly on a stored DFT result in ABINIT's r²SCAN, shifted by a fit to the scale of our DFT code's r²SCAN, and partly on a structure that a learned potential relaxed, and DFT didn't."]}, "run_times": {"this_property": ["Our DFT code, r²SCAN single point with Bader charges (12 atoms, 280 k-points): 29 s on 4 vCPUs (Intel Xeon)."]}}